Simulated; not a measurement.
{"formula": "Ba2Mg15Zn2", "space_group": "R-3m", "property": "orbital make-up of the electronic states", "method": {"name": "r²SCAN, with Löwdin's projections of the states", "program": "our DFT code", "known_error": "In our tests on 61 crystals, our DFT code and VASP agreed within 0.05 eV on a centre and 1 point on a share nine times in ten, but another choice of orbitals often changes a share by 10 to 60% of itself, and typically moves a centre by 0.1 eV, or by 0.3 for an early metal's d and 0.7 for a metal's p."}, "notes": ["Our DFT code projects the states on free atoms' orbitals, made orthogonal by Löwdin's method, and our own script averages over energy, so counts and shares are approximate.", "A shell's centre is the mean energy of the middle 80% of its filled states, over all its element's atoms, and its marks are the means around their 10% and 90% points. Its count includes its share of the bonds, so a formally empty shell has one too.", "In our tests against measurement (in arXiv:1505.05245 and arXiv:2007.11150), r²SCAN put the d states of Zn and Cd 1.6 to 3.2 eV too high.", "Energies are from the Fermi level, and states are counted down to −17 eV. A shell may have gaps between its marks, so its centre is a mean and needn't be a level. Weight in a distant band can pull a mark far out, and the centre too.", "Densities of states are of both spins, and are converged to about 5%, except beside narrow peaks and in dips. Those at the Fermi level are averaged over about 0.1 eV, so beside a steep edge they take in its tail.", "The empty d shell of Ba is projected on for the shares, and not for the counts.", "The d shell of Ba is wide enough to take in part of the neighbours' states, so its weight at the Fermi level can be too high.", "These states are calculated without spin–orbit coupling, which would split Ba 5p."], "caution": "Some of these results are doubtful; see the notes after them.", "structure": {"cell": {"a": 10.467, "c": 15.342}, "sites": [["Ba", "6c", 0, 0, 0.3338], ["Mg", "9d", 0.5, 0, 0.5], ["Mg", "18f", 0.2874, 0, 0], ["Mg", "18h", 0.1647, 0.8353, 0.1791], ["Zn", "6c", 0, 0, 0.0888]], "relaxed_in": "r²SCAN", "starting_structure": "a calculated one from the Alexandria database"}, "values": {"filled_shells": {"Ba 5p": {"electrons_per_atom": 6.0, "centre_eV": -13.74, "lower_mark_eV": -13.8, "upper_mark_eV": -13.7}, "Zn 3d": {"electrons_per_atom": 10.0, "centre_eV": -7.02, "lower_mark_eV": -7.2, "upper_mark_eV": -6.9}}, "states_at_the_fermi_level_per_eV_per_atom": 0.48, "mean_states_per_eV_per_atom_in_ranges_from_the_fermi_level": {"−1.5 to 0 eV": 0.49, "−0.3 to 0 eV": 0.54, "0 to 0.3 eV": 0.43, "0 to 1.5 eV": 0.38}, "shares_at_the_fermi_level_percent": {"Ba 5d": 29, "the rest": 71}, "states_at_the_fermi_level_per_eV_per_atom_of_its_element": {"Ba 5d": 1.3, "Zn 3d": 0.003}}, "ground_state": {"method": "r²SCAN", "program": "our DFT code", "energy_above_hull_meV_per_atom": 60, "magnetic_order": "none"}, "notes_on_the_results": {"notes": ["Within 1.5 eV of the Fermi level the density of states, per eV and atom and averaged over about 0.1 eV, is highest (0.63) at the upper end of that range. Within 1.5 eV of the Fermi level it is lowest (0.27) at +0.60 eV.", "The rest of the states lies in shells that aren't named, such as most elements' outer s, or in no orbital, as between the atoms. At the Fermi level it is so large that the named shells are a poor description. Most metals' empty p shells aren't projected on, so their neighbours' counts and shares take in part of that weight."]}, "run_times": {"this_property": ["Our DFT code, r²SCAN single point with density of states, 2 runs (19 atoms, 5×5×5 k-mesh, 9×9×9 k-mesh for the density of states): 24 s each on 16 vCPUs (AMD EPYC).", "Of these, the runs added for the analysis of the shells (methods run: r²SCAN) used 6.4 vCPU-minutes.", "Of these, the runs added for the analysis of the Fermi level (methods run: r²SCAN) used 6.4 vCPU-minutes.", "A calculation may also rest on runs that weren't added for it."]}}